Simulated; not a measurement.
{"formula": "SrNi(CN)4·5H2O", "space_group": "C2/m", "property": "surface energy and band edges", "of": {"face": "(1 0 1)", "termination": "half a plane of H, with 2 H (out of Sr2Ni2C4N4H8O4) at 0.60 Å, 2 O at 0.72 Å, H at 0.98 Å, half a plane of N4H2O2 at 1.93 Å, 2 C at 2.46 Å, 4 H at 2.65 Å, Sr2Ni2C4N4H6O4 (out of Sr2Ni2C4N4H8O4) at 3.23 Å, 2 O at 3.39 Å, H at 3.65 Å, half a plane of H at 3.83 Å and 2 C at 3.99 Å beneath it as cut"}, "method": {"name": "r²SCAN+rVV10 on a slab", "program": "dft"}, "notes": ["The cut isn't flat, but goes round some atoms.", "The slab is bare and stoichiometric. A learned potential (PET-OMat) chose its cut and starting positions, from which r²SCAN+rVV10 relaxed it, with its middle held.", "The remaining notes are on the crystal's structure and ground state.", "The gap in r²SCAN+rVV10 is typically 20 to 30% too narrow, by our tests."], "caution": "Some of these results are doubtful; see the notes after them.", "values": {"surface_energy_J_per_m2": null, "ionisation_energy_eV": null, "electron_affinity_eV": null}, "structure": {"cell": {"a": 10.313, "b": 15.148, "c": 6.834, "beta": 97.14}, "sites": [["Sr", "4g", 0, 0.3716, 0], ["Ni", "2a", 0, 0, 0], ["Ni", "2c", 0, 0, 0.5], ["C", "4g", 0, 0.1208, 0], ["C", "4h", 0, 0.121, 0.5], ["C", "4i", 0.173, 0, 0.4742], ["C", "4i", 0.1732, 0, 0.9655], ["O", "4i", 0.4934, 0, 0.2514], ["O", "8j", 0.1534, 0.3193, 0.3156], ["O", "8j", 0.188, 0.3232, 0.8021], ["N", "4g", 0, 0.1975, 0], ["N", "4h", 0, 0.1978, 0.5], ["N", "4i", 0.2845, 0, 0.9508], ["N", "4i", 0.2849, 0, 0.4653], ["H", "4i", 0.4165, 0, 0.3229], ["H", "4i", 0.4297, 0, 0.6496], ["H", "8j", 0.1024, 0.2789, 0.3889], ["H", "8j", 0.1902, 0.3619, 0.4124], ["H", "8j", 0.2157, 0.2641, 0.7694], ["H", "8j", 0.2693, 0.3534, 0.8428]], "relaxed_in": "r²SCAN+rVV10", "starting_structure": "a measured one from the Crystallography Open Database", "slab": {"atoms": 300, "thickness_A": 16.1, "surface_cell": {"a": 13.06, "b": 15.15, "gamma": 90.0}}}, "ground_state": {"method": "r²SCAN+rVV10", "program": "dft", "energy_above_hull_meV_per_atom": 178, "magnetic_order": "none"}, "notes_on_the_results": {"notes": ["More than 3.5 Å below the face, neighbouring atoms move 0.8 Å against each other as the slab relaxes, so it may no longer be a piece of this crystal. So its figures are unreliable, and none is given as a value.", "The cut breaks 2.0 Sr–N (2.94 Å) bonds per nm², besides 8.1 H···N (1.83 to 2.25 Å) and 2.0 H···O (1.99 Å) hydrogen bonds, for the two new faces together.", "The remaining notes are on the crystal's structure and ground state.", "Its volume ends 5% smaller than in the measured structure from which it began. The calculation leaves out thermal and zero-point expansion."], "on_the_method": {"known_error": "None applies, since it gives no value."}}, "run_times": {"this_property": ["The learned potential PET-OMat, first guess at the structure, which DFT may not use (50 atoms): 20 s on 4 vCPUs (AMD EPYC).", "The learned potential PET-OMat, screening and relaxations of candidate slabs, 6 runs: from 25 s (at most 128 atoms) to 32 min (at most 200 atoms, 1 face) on 16 vCPUs, summing to 83 min.", "r²SCAN+rVV10 relaxation in a fixed cell, 6 runs (cell with vacuum): from 46 s (100 atoms, 6 k-points, 9 steps) to 6.0 min (300 atoms, 4 k-points, 10 steps) on 16 vCPUs (AMD EPYC), summing to 15 min.", "r²SCAN+rVV10 single point, 17 runs: from 9 s (50 atoms, 24 k-points) to 3.3 min (150 atoms, 36 k-points, cell with vacuum) on 16 vCPUs, summing to 20 min.", "r²SCAN+rVV10 single point with band energies, 5 runs: from 5 s (50 atoms, 24 k-points, bands at 1 k-point) to 5.0 min (300 atoms, 6 k-points, bands at 14 k-points, cell with vacuum) on 16 vCPUs (AMD EPYC), summing to 11 min.", "HSE06 single point (50 atoms, 24 k-points): 22 s on 32 vCPUs (AMD EPYC).", "HSE06 single point, 2 runs (cell with vacuum): 80 s (100 atoms, 4 k-points) and 4.2 min (200 atoms, 2 k-points) on 16 vCPUs (AMD EPYC).", "Together these used 36 vCPU-hours.", "These runs were for 5 cuts of its faces together."]}}